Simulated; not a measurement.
{"property": "migration barrier, by several methods", "host": "SiC", "host_structure": "4H", "defect": "interstitial F", "charge": 1, "unpaired_electrons": 0, "definition": "The highest point of the lowest path that was found on which the guest can travel without end in at least one direction, counted from the defect's lowest form (a form is a relaxed local minimum), at a fixed charge and spin. As for diffusion in equilibrium, the path needn't pass through that form, though a guest that starts there has to get out of it first. The guest may take a host atom's site while that atom stays beside it (within 3.3 Å for the lowest form, unless the path has a lower one, and about 4.7 Å on the way, or 0.3 Å more in the larger cell). It leaves out the energy to form the defect, and any trapping at others. That path is r²SCAN's, for travel within the (0 0 1) plane. A rough first look in r²SCAN tried the charges +1 and −1. This one was taken as the lowest of those over part of the gap. It needn't be the stable one at a given Fermi level.", "in_every_method": "The structures are r²SCAN's, in fixed supercells on the host's r²SCAN lattice, and the other methods' values are at those. A method shares the doubts of those that it builds on. There is no zero-point, thermal or spin–orbit term, and the two functionals have no added dispersion term. The values are for supercells with no spin polarisation, and a state with opposite moments on two parts of the defect can be lower. A charged cell has a uniform background, and no correction, which would nearly cancel in a barrier.", "check_against_measurements": "Only the two functionals were set against measurements of anything like this defect. The search can miss a lower form or path, which no later method would mend, and a measured barrier can include trapping or be along a harder direction.", "methods": [{"method": "r²SCAN", "program": "dft", "how": "Plane-wave PAW DFT, on the host's r²SCAN lattice, with the supercell fixed and all atoms free. Forms were relaxed from many starts and joined by climbing-image elastic bands, in r²SCAN at 420 eV, in 96 sites with one mean-value k-point. The search then went on from its low forms and hops in 400 sites with one mean-value k-point. In all it took 86 relaxations and 99 bands in r²SCAN. r²SCAN's barrier is from single points on the deciding structures, at 520 eV with 2×2×2 k-points. Those runs were made earlier, and aren't among the times below.", "known_error": "It missed 10 loosely measured barriers of interstitials, most in nitrides, by 0.43 eV on average (at worst 1.15 too low).", "barrier_eV": 1.65}, {"method": "HSE06", "program": "dft", "how": "r²SCAN's value, plus the change from r²SCAN to HSE06 in self-consistent single points, in 96 sites at 520 eV with one mean-value k-point.", "known_error": "With its own structures it did about as well as r²SCAN on those.", "barrier_eV": 2.15}, {"method": "RPA+ on r²SCAN's orbitals", "program": "dft", "how": "r²SCAN's value, plus the change from r²SCAN to exact exchange with random-phase correlation and a local short-range correction, evaluated once on r²SCAN's orbitals. That is for the whole cell of 96 sites at 500 eV, without the cores' correlation, at the one k-point (½, ½, 0).", "known_error": "It wasn't checked on this sort of defect, and was no nearer than r²SCAN to other guests' measured barriers. Another k-point moved its change by up to 0.24 eV in a test with a small gap, and by 0.03 or less in four others.", "doubts": ["Some of these results are doubtful; see the notes after them."], "barrier_eV": 1.74, "each_run_with_its_scf": ["11.1 minutes on 32 vCPUs, with 19 GiB", "12.8 minutes on 32 vCPUs, with 19 GiB"], "notes_on_the_results": {"doubts": ["r²SCAN's gap at that k-point is only 0.31 eV in one structure, and the RPA is unsure at small gaps."]}}, {"method": "RPA+ on HSE06's orbitals", "program": "dft", "how": "HSE06's value, plus the change from HSE06 to exact exchange with random-phase correlation and a local short-range correction, evaluated once on HSE06's orbitals. That is for the whole cell of 96 sites at 500 eV, without the cores' correlation, at the one k-point (½, ½, 0).", "known_error": "It wasn't checked on this sort of defect, and was no nearer than r²SCAN to other guests' measured barriers. Other k-points moved its change by up to 0.05 eV in five hops in Si and Ge.", "barrier_eV": 1.84, "each_run_with_its_scf": ["12.7 minutes on 32 vCPUs, with 24 GiB", "15.8 minutes on 32 vCPUs, with 24 GiB"]}, {"method": "CCSD(T) embedded in RPA+", "program": "dft", "how": "The value in RPA+ on HSE06's orbitals, plus the change when coupled cluster with singles, doubles and perturbative triples replaces it for 62 electrons on and around 1 F, 7 C and 5 Si, in the same cell and at the same k-point. It keeps about 8 to 11 virtual natural orbitals for each occupied one, with an MP2 correction for more. The rest of the crystal stays in RPA+.", "known_error": "It wasn't checked on this sort of defect, and was no nearer than r²SCAN to other guests' measured barriers. A larger region or more virtual orbitals moved it by up to 0.03 eV in five simple closed-shell hops.", "doubts": ["Some of these results are doubtful; see the notes after them."], "barrier_eV": 1.76, "each_run_with_its_scf_and_rpa": ["38.0 minutes on 32 vCPUs, with 38 GiB", "36.1 minutes on 32 vCPUs, with 38 GiB"], "notes_on_the_results": {"doubts": ["The region's orbitals weren't clearly set apart from the rest in both structures, so the two regions may not be alike."]}}], "warnings_in_those_runs": {"correlation_precision": "With these settings, the correlated method runs partly below double precision."}, "structures": {"about": "r²SCAN's places in the smaller cell, in Å, of the atoms near the change, at the minimum and then at the saddle, where like atoms are paired by nearness. The saddle needn't lie beside the minimum, so the arrows needn't show a single hop, and an atom's periodic image may be nearer to the guest than the place that is shown. A star marks CCSD(T)'s region.", "unit_cell_ang": [[3.078, 0.0, 0.0], [-1.539, 2.665, 0.0], [0.0, 0.0, 10.077]], "supercell_ang": [[0.0, 0.0, 10.077], [0.0, 10.661, 0.0], [-9.233, -5.33, 0.0]], "atoms": ["F* 0.00 0.00 0.00 → -1.04 0.57 2.05", "C* 0.36 -0.16 1.43 → 0.64 -0.04 0.78", "Si* 0.33 -0.14 -1.64 → 0.34 -0.16 -1.03", "Si* -1.26 -1.08 1.73 → -1.38 -1.09 1.65", "Si* 1.96 -1.08 1.64 → 1.92 -1.08 1.58", "Si* 0.36 1.71 1.71 → 0.37 1.67 1.56", "Si* -2.73 1.62 1.57 → -2.74 1.63 1.54", "C* -1.23 -1.06 3.57 → -1.23 -1.14 3.53", "C* -2.70 -0.15 0.94 → -2.85 -0.19 0.87", "C* -1.27 0.78 -1.75 → -1.21 0.74 -1.58", "C* 0.34 1.66 3.56 → 0.40 1.66 3.48", "C* -1.18 2.49 0.93 → -1.20 2.59 0.89", "C* -2.73 1.63 3.46 → -2.75 1.63 3.46", "Si 0.34 -0.15 4.14 → 0.34 -0.15 4.09", "C 0.34 -1.98 -1.67 → 0.34 -1.94 -1.59", "C 1.92 0.76 -1.66 → 1.91 0.76 -1.60", "C 1.89 -1.04 3.52 → 1.88 -1.05 3.46", "Si -2.78 -0.15 4.09 → -2.76 -0.16 4.10", "C 3.42 -0.15 0.93 → 3.44 -0.13 0.92", "Si -1.22 2.55 4.09 → -1.19 2.52 4.08", "C 1.87 2.50 0.94 → 1.91 2.56 0.92", "Si -2.73 -0.15 -0.98 → -2.77 -0.17 -0.98", "Si -1.19 2.51 -0.98 → -1.20 2.54 -0.97", "C 1.88 -2.81 0.93 → 1.89 -2.82 0.93", "C -1.18 -2.80 0.94 → -1.18 -2.79 0.92", "Si -1.20 -2.80 -0.96 → -1.20 -2.81 -0.97", "Si 1.87 2.51 -0.96 → 1.89 2.53 -0.96", "Si 3.42 -0.16 -0.97 → 3.42 -0.15 -0.97"]}, "run_times": ["r²SCAN single point, in the DFT code, 2 runs (97 atoms): 8 to 10 s each on 16 vCPUs (AMD EPYC).", "HSE06 single point, in the DFT code, 2 runs (97 atoms): 30 to 32 s each on 16 vCPUs (AMD EPYC).", "RPA+ single point on r²SCAN's orbitals, in the DFT code, 2 runs (97 atoms): 670 to 772 s each on 32 vCPUs (AMD EPYC).", "RPA+ single point on HSE06's orbitals, in the DFT code, 2 runs (97 atoms): 762 to 947 s each on 32 vCPUs (AMD EPYC).", "CCSD(T) within RPA+ single point on HSE06's orbitals, in the DFT code, 3 runs (97 atoms): 2,165 to 3,229 s each on 32 vCPUs (AMD EPYC)."]}